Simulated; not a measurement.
{"formula": "Sc3ZrPt2", "space_group": "Pmc2_1", "property": "plasma frequency and Fermi velocity", "method": {"name": "r²SCAN", "program": "The DFT code and BoltzTraP2 26.3.1", "known_error": "In our tests on 28 metals, its plasma frequencies missed the measured ones by 13% in the median and were mostly too high, most of all in the magnets Fe and FeSn, at 1.7 and 2.6 times the measured."}, "notes": ["BoltzTraP2 interpolated the bands from 948 irreducible k-points. The sums over the Fermi surface are at 300 K, without spin–orbit coupling. The plasma frequency is Drude's, unscreened. All electrons are taken to have one mean free path λ, which isn't calculated. Correlations that make electrons heavier are left out."], "values": {"plasma_frequency_eV": 2.36, "rms_fermi_velocity_1e5_m_per_s": 2.26, "resistivity_times_mean_free_path_1e-16_ohm_m2": 22.2, "lowest_plasma_frequency_eV": 2.1, "highest_plasma_frequency_eV": 2.54, "resistivity_times_mean_free_path_along_best_axis_1e-16_ohm_m2": 19.1, "resistivity_times_mean_free_path_along_worst_axis_1e-16_ohm_m2": 27.7}, "structure": {"cell": {"a": 4.523, "b": 8.252, "c": 6.548}, "sites": [["Sc", "2a", 0, 0.0758, 0], ["Sc", "2a", 0, 0.3266, 0.3648], ["Sc", "2b", 0.5, 0.1681, 0.6595], ["Zr", "2b", 0.5, 0.4237, 0.0204], ["Pt", "2a", 0, 0.3468, 0.7761], ["Pt", "2b", 0.5, 0.1562, 0.2514]], "relaxed_in": "r²SCAN", "starting_structure": "a calculated one from the Alexandria database"}, "ground_state": {"method": "r²SCAN", "program": "dft", "energy_above_hull_meV_per_atom": 18, "magnetic_order": "none"}, "notes_on_the_results": {"notes": ["The plasma frequency is 2.54 eV along a, 2.41 along b and 2.10 along c, with a root mean square of 2.36. On their own k-mesh, these sums have 0.84 states per eV and atom at the Fermi level.", "The resistivity times λ is 19.1 × 10⁻¹⁶ Ω m² along a, 21.5 along b and 27.7 along c, with a harmonic mean of 22.2."]}, "run_times": {"this_property": ["r²SCAN single point with band energies, 7 runs (12 atoms, 200 k-points): from 14 s (bands at 60 k-points) to 56 s (bands at 948 k-points) on 16 vCPUs (AMD EPYC), summing to 4.4 min.", "BoltzTraP2, band interpolation and Boltzmann transport, 4 runs (12 atoms, 8 bands): from 3 s (60 irreducible k-points) to 6 s (948 irreducible k-points) on 4 vCPUs (Intel Xeon), summing to 15 s.", "Together these used 72 vCPU-minutes."]}}